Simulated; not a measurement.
{"formula": "InGa2Te3", "space_group": "C2/m", "property": "point defect", "of": {"defect": "Sb on Te's site", "site": ["Te", "4i", 0.1604, 0, 0.6903]}, "method": {"name": "r²SCAN+rVV10 supercell at one k-point, searched from several starting structures in PBEsol, corrected for its size, and set against HSE06's band edges", "program": "VASP 6.6.1, with our DFT code for the band edges and the permittivity, and pydefect 0.10.1 for the correction", "known_error": "Twenty-four acceptors' levels were 0.26 eV from measured ones on average, and mostly too deep; formation energies were 0.5 eV off for Schottky and Frenkel pairs, nearly all in halides, and a like calculation of neutral oxygen vacancies was 0.8 eV off."}, "notes": ["The remaining notes are on the crystal's structure and ground state.", "The gap in r²SCAN+rVV10 is typically 20 to 30% too narrow, by our tests."], "caution": "Some of these results are doubtful; see the notes after them.", "values": {"host_band_gap_eV": 1.61, "stable_charges": [0, -1], "transition_levels": [{"charges": "0/-1", "above_valence_band_eV": 0.15, "below_conduction_band_eV": 1.46, "kind": "probably a shallow acceptor"}], "formation_energy_with_fermi_level_at_valence_band_top_eV": {"0": 0.92, "-1": 1.07}, "formation_energy_with_fermi_level_in_mid_gap_eV": 0.26, "growth_for_these_energies": {"favours_the_defect": "most", "chemical_potentials_from_elements_at_0_K_eV": {"Sb": 0.0, "Te": -0.42}, "in_equilibrium_with": ["the phases into which the crystal would decompose, in its place", "solid GaTe from the Materials Project", "solid GaSb from the Materials Project"]}, "unpaired_electrons": {"0": 1, "-1": 0}}, "structure": {"cell": {"a": 17.896, "b": 4.152, "c": 10.808, "beta": 105.94}, "sites": [["In", "4i", 0.1398, 0, 0.4216], ["Ga", "4i", 0.243, 0, 0.2928], ["Ga", "4i", 0.4387, 0, 0.9159], ["Te", "4i", 0.1509, 0, 0.0534], ["Te", "4i", 0.1604, 0, 0.6903], ["Te", "4i", 0.4665, 0, 0.6842]], "relaxed_in": "r²SCAN+rVV10", "starting_structure": "a calculated one, made by putting other elements into a structure from the Materials Project or the Crystallography Open Database and relaxing it with the learned potential PET-OMat"}, "ground_state": {"method": "r²SCAN+rVV10", "program": "our DFT code", "energy_above_hull_meV_per_atom": 18, "magnetic_order": "none"}, "notes_on_the_results": {"notes": ["Charges from +1 to −1 were calculated, in a supercell of 48 atoms whose images lie 10.9 Å apart. There, at one mean-value k-point, away from Γ, VASP relaxed eleven defect structures with PBEsol, and then, with r²SCAN+rVV10, the best at each charge that the defect held. A relaxation stops, often at its first step in the second functional, once it is predicted to gain under 4 meV more in the first or 8 meV in the second, and that gain is counted. One that runs out of steps may have up to 50 meV left. The size correction (after Kumagai and Oba) uses a static permittivity of 8.2 to 12.7 by axis. Of three sites it is on the one that is lowest at a charge of −1, by 0.19 and 0.23 eV in PBEsol. Its other charges were started only there, and on another site its levels may differ.", "Aligned by the mean electrostatic potential, HSE06's valence-band top lies 0.16 eV below r²SCAN+rVV10's, and its conduction-band bottom 0.22 eV above r²SCAN+rVV10's, whose gap is 1.23 eV with the supercell's settings. These values leave out spin–orbit coupling, which narrows the ground state's gap by 0.06 eV. Unless it is said below, a deep level stays put while those edges move, so its depth changes by that edge's shift.", "At a charge of 0 the hole has a wide orbital made of the band's own states, so that hole's energy is counted from the valence-band top, and moves with it from r²SCAN to HSE06.", "At a charge of −1, it has 2 Ga at 2.64 Å and 1 In at 2.80 Å, where Te had 2 Ga at 2.68 Å and 1 In at 2.83 Å. At a charge of 0, with one unpaired electron, it has 2 Ga at 2.64 Å and 1 In at 2.79 Å, where Te had 2 Ga at 2.68 Å and 1 In at 2.83 Å.", "These energies put the crystal 18 meV per atom above its competing phases of other formulas, which is within the functional's error, so it is taken as level with them, which narrows the chemical potentials' range or fixes them.", "The following capture's numbers are only for information, and aren't settled, since a carrier has a wide orbital, which so small a cell confines. At a charge of 0 the defect can capture an electron from the conduction-band bottom, which frees 1.46 eV. The atoms then move, by 3.5 amu^½ Å in mass-weighted distance, and give 0.15 eV to phonons, so the emission peaks at 1.31 eV. Of that relaxation, 0.04 eV is the correction for the cell's size, mostly for the ions' polarisation beyond it. The motion and its forces are only those within the cell. By the forces that set off that motion, the phonons' mean energy is 16 meV, and so the Huang–Rhys factor is 9.8. That makes the band 0.12 eV wide at half its height in the cold, and 0.21 eV at 300 K. The two states' parabolas cross 2.8 eV up, which is the classical barrier to capture without light. Any error in HSE06's gap passes into these energies.", "With the Fermi level at the valence-band top, the formation energy is 1.05 eV at a charge of +1. By these runs that charge is never stable, and in a larger cell the defect may not keep it.", "With the Fermi level less than 0.55 eV below the conduction-band bottom its energy is below zero, so it would form until it had pushed the Fermi level back.", "The level (0/−1) is probably shallow, since nearly all of its depth is the correction for the cell's size. Only the nearest neighbours are listed, so longer bonds may be left out."]}, "run_times": {"this_property": ["Our DFT code, r²SCAN single point, 2 runs (12 atoms): 10 s (24 k-points) and 35 s (120 k-points) on 4 vCPUs (Intel Xeon).", "Our DFT code, r²SCAN single point with band energies, 4 runs (12 atoms, 24 k-points): from 15 s (bands at 12 k-points) to 30 s (bands at 41 k-points) on 4 vCPUs (Intel Xeon), summing to 86 s.", "Our DFT code, HSE06 single point with band energies (12 atoms, 60 k-points, bands at 6 k-points): 4.6 min on 32 vCPUs (Intel Xeon).", "Our DFT code, r²SCAN single point with band energies (12 atoms, 60 k-points, bands at 4 k-points): 15 s on 4 vCPUs (Intel Xeon 6975P-C).", "Our DFT code, r²SCAN DFPT Γ-point phonons, permittivity and Born charges with their ground state (12 atoms, 60 k-points, further k-points of its own for the field's response): 2.4 min on 16 vCPUs (AMD EPYC).", "pydefect, finite-size charge corrections, 12 runs: 2 s each on 4 vCPUs (Intel Xeon), summing to 24 s.", "Its runs, timed or not, include those on the perfect crystal, and any on an element, but not those behind its hull of competing phases."]}}